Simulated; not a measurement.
{"formula": "Ta6PtSn", "space_group": "Pm-3", "property": "a calculation that gave no result", "of": {"calculation": "the spins' linear response", "settings": {"transition": "Curie", "functional": "r2SCAN"}}, "method": {"name": "the spins' linear response, for the crystal as relaxed in r²SCAN", "program": "dft"}, "notes": ["The remaining notes are on the crystal's structure and ground state.", "r²SCAN puts grey tin, the reference for Sn, about 0.1 eV per atom too far below white tin, the metal (against the real difference in Mehl et al., arXiv:2010.07168). So a metal's formation energy can be about 0.1 eV too high for each Sn atom, as our fit to measured intermetallics also finds, with a wide scatter. That changes its energy above the hull only where elemental Sn is a competing phase."], "caution": "The crystal's structure or ground state is in some doubt; see the notes after the results.", "structure": {"cell": {"a": 5.229}, "sites": [["Ta", "6f", 0.2463, 0, 0.5], ["Pt", "1a", 0, 0, 0], ["Sn", "1b", 0.5, 0.5, 0.5]], "relaxed_in": "r²SCAN", "starting_structure": "a calculated one from the Open Quantum Materials Database"}, "ground_state": {"method": "r²SCAN", "program": "dft", "energy_above_hull_meV_per_atom": 58, "magnetic_order": "ferromagnetic", "kind_of_order_is_decided_in_this_method": false}, "notes_on_the_results": {"notes": ["The calculation in r²SCAN gave no ordering temperature. In this calculation the moments die, so there is nothing to couple.", "The remaining notes are on the crystal's structure and ground state.", "The magnetic order is undecided, since the lowest states are too close to rank with confidence. DFT often gives a metal weak moments that the real one lacks, so this one's may not be real.", "The moments vanish in a run with spin–orbit coupling, so the magnetic order that is given may exist only without it."]}, "run_times": {"this_calculation": ["r²SCAN single point (8 atoms, 5×5×5 k-mesh, spin-polarised, light settings): 8 s on 4 vCPUs (AMD EPYC)."]}}